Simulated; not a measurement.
{"material": "amorphous SiO₂/largely crystalline HfO₂ with an oxide layer of 75% Sr and 25% Al", "family": "dipole layers between amorphous silica and largely crystalline hafnia", "design": {"dopant": "Al", "codopant": "Sr", "share": 75}, "added_cations_1e14_per_cm2": {"Al": 1.81, "Sr": 5.44}, "method": "Learned potentials made this structure. NEP89 quenched the two films, and PET-MAD relaxed them, and then, with every mass set to 25 u, melted the middle of the stack at 5000 K, held it at 3200 K for 4.5 ps, cooled it to 1400 K in 9 ps and then to 100 K, and relaxed it. r²SCAN at 500 eV (PAW, Γ point, dipole correction) then relaxed it for up to 12 steps, towards 0.12 eV/Å. Atoms tagged 0 stayed where the potentials put them, and those tagged 2 moved as one body. The undoped stacks' and crystalline oxides' values were calculated beforehand in the DFT code, with the same PAW files. A threshold shift is the vacuum step of a blank, which is the same stack with a layer of HfO₂, less this stack's.", "check_against_measurements": "This method missed its check: for six elements, differences between mean shifts were 0.32 V off, where 0.25 was allowed and predicting no change gives 0.44. That supports a large change's direction, and not its size. The other quantities are unchecked. Measured with Al alone, in other stacks: +40 mV for each 10¹⁴/cm² (Suarez-Segovia et al., IEEE Electron Device Letters), and +0.12 V for 0.56 nm of its oxide (Zheng et al., IEEE Transactions on Electron Devices, 2022). Measured with Sr alone, in other stacks: the most negative of five caps of unknown dose (Kirsch et al., Applied Physics Letters, 2008), whose shifts were 0.25 to 0.6 V in size (Sivasubramani et al., VLSI Symposium 2007).", "limits": "There is no silicon channel, gate metal or fixed charge, and the layer was put at the interface by hand. The potentials have no explicit long-range electrostatics. PET-MAD's energies favour large dipoles more than r²SCAN's do, so it probably exaggerates differences between layers. The slab's free faces can set its gap. The melt's height is fixed by an assumed volume for each oxide, which the added thickness mostly repeats.", "note": "This is one small glass. Its step scatters from glass to glass by 0.6 to 1.2 V, depending on the layer, so only the mean of many is a prediction. A state's shares are as the DFT code divides it among the atoms, and another division would give other shares.", "zero_of_the_shifts": "The blank only adds HfO₂ to HfO₂, which should shift nothing, yet its vacuum step lies 0.26 ± 0.05 V from that of the stack with no layer, for an unknown cause. So the zero of these shifts is unsure by about that much, and those from the blank were mostly more negative than the measured ones.", "threshold_shift_of_all_cells_V": {"mean": -0.864, "standard_error": 0.083, "cells": 128, "mean_from_the_stack_with_no_layer": -0.599}, "r2SCAN": {"vacuum_step_hafnia_less_silica_eV": 0.975, "slab_gap_eV": 3.288, "highest_filled_state_shares": {"O": 0.95, "Si": 0.0, "Hf": 0.05, "Sr": 0.0, "Al": 0.0}, "lowest_empty_state_shares": {"O": 0.67, "Si": 0.32, "Hf": 0.0, "Sr": 0.01, "Al": 0.0}, "threshold_shift_V": -2.392, "largest_force_left_eV_per_angstrom": 0.096, "dopants": {"Al": {"effective_coordination_number": 3.97, "oxygen_bond_angstrom": 1.757, "share_of_its_oxygens_on_Si": 0.38, "share_of_its_oxygens_on_Hf": 0.62}, "Sr": {"effective_coordination_number": 5.34, "oxygen_bond_angstrom": 2.487, "share_of_its_oxygens_on_Si": 0.46, "share_of_its_oxygens_on_Hf": 0.64}}, "Si_O_Si_bridges": 43, "oxygens_on_one_Si": 10, "O_O_bonds": 0}, "structure_from_the_learned_potentials": {"cell_angstrom": [10.5, 10.5, 29.0], "elements": "O O O O O O Si O O O O O Si Si O O Si O O Si O O Si Si O O O Si O Si Si O O O O O Si O O O Si O O Si Si Si O Si Si Si Si Si O O Si Si O O O O O Si O O Si O O O O O O O Hf O Hf Hf O Hf Hf Hf O Hf O O O O O O O Hf Hf O Hf Hf O O O O Hf O O O Hf O O O O Hf O O O O O Hf O O O Hf Hf Hf O Hf O O O Hf Hf O O O O O O O O O O Hf Hf O O O Hf O Sr O O O Sr O Sr O O Al Sr Sr O O Al Sr O", "tags": "11011101000011110100001111110101011001101010001011111001111110011000000121112121222212212121211121221121211211122111211112222122112212222121112211111111111111111", "positions_angstrom": [[1.436, 4.588, 12.958], [5.484, 8.043, 10.836], [5.738, 10.232, 6.272], [7.738, 6.765, 11.137], [5.001, 3.053, 12.448], [4.425, 1.463, 10.586], [6.43, 6.566, 7.501], [0.415, 6.576, 11.747], [1.25, 0.537, 7.385], [0.655, 1.933, 5.265], [3.642, 8.702, 6.711], [6.142, 5.999, 9.022], [9.198, 1.735, 13.244], [6.217, 6.576, 10.575], [10.063, 1.29, 9.047], [9.188, 8.253, 12.924], [0.728, 7.141, 7.902], [2.153, 1.637, 9.554], [9.621, 7.134, 5.355], [8.644, 1.46, 8.24], [10.139, 5.967, 7.659], [3.02, 0.403, 5.592], [5.989, 4.37, 12.444], [4.359, 0.49, 14.451], [7.222, 3.962, 11.461], [9.279, 2.492, 11.766], [9.476, 0.186, 12.725], [1.937, 9.788, 15.135], [0.461, 9.756, 5.16], [8.324, 6.885, 12.658], [0.999, 1.764, 8.422], [5.353, 5.601, 11.583], [2.16, 6.698, 7.249], [1.032, 7.516, 9.439], [6.911, 1.387, 11.322], [4.944, 6.432, 6.786], [1.363, 0.512, 5.769], [7.93, 2.528, 9.275], [0.617, 9.358, 14.264], [7.773, 0.113, 8.014], [3.465, 0.651, 9.598], [8.379, 9.39, 5.843], [10.435, 2.111, 14.197], [7.14, 9.61, 6.9], [4.124, 10.233, 6.65], [3.674, 7.267, 7.421], [5.172, 0.51, 13.018], [10.28, 2.947, 6.25], [1.281, 7.664, 11.012], [10.36, 9.364, 12.837], [3.931, 8.196, 10.394], [7.916, 2.614, 10.897], [7.092, 7.263, 13.648], [0.056, 8.493, 7.306], [9.87, 8.713, 5.853], [5.412, 1.592, 11.837], [2.865, 0.05, 13.98], [2.867, 7.481, 11.391], [6.192, 4.754, 13.993], [0.822, 9.135, 11.575], [5.183, 9.997, 15.389], [9.252, 5.818, 6.303], [8.962, 2.128, 6.788], [9.18, 5.594, 13.148], [0.357, 5.735, 13.17], [9.746, 4.379, 5.659], [3.961, 7.389, 9.016], [6.796, 8.162, 7.564], [7.65, 5.815, 6.708], [4.055, 0.388, 8.143], [0.745, 3.134, 7.565], [3.33, 9.693, 10.274], [5.209, 6.637, 22.31], [8.872, 3.466, 16.21], [4.663, 8.605, 16.892], [7.091, 2.582, 19.553], [5.208, 2.753, 23.783], [7.042, 7.828, 19.66], [3.458, 4.049, 23.413], [0.113, 2.592, 16.275], [1.709, 2.754, 23.786], [6.96, 9.3, 23.411], [10.459, 0.27, 22.025], [6.958, 2.8, 21.829], [3.745, 7.033, 17.966], [5.211, 8.006, 23.781], [5.208, 10.446, 23.835], [8.491, 9.877, 16.177], [3.456, 2.799, 21.828], [1.692, 0.154, 18.42], [3.458, 9.3, 23.411], [8.583, 9.201, 19.447], [6.956, 4.05, 23.413], [10.442, 2.884, 19.67], [5.147, 7.165, 20.207], [1.634, 3.936, 19.956], [3.458, 0.272, 22.022], [6.648, 3.912, 17.969], [8.706, 6.636, 22.311], [10.462, 8.05, 21.825], [6.152, 8.855, 18.111], [8.767, 1.506, 20.178], [10.459, 9.297, 23.412], [0.111, 3.933, 17.832], [3.46, 5.522, 22.024], [1.857, 3.436, 15.652], [5.213, 1.905, 20.149], [1.708, 6.636, 22.309], [1.67, 1.427, 20.085], [7.246, 1.342, 17.982], [8.696, 3.972, 19.539], [8.709, 8.005, 23.782], [8.708, 10.446, 23.84], [8.746, 0.041, 17.985], [3.47, 9.615, 18.249], [10.114, 6.58, 18.063], [10.459, 2.797, 21.831], [10.378, 8.001, 19.601], [8.694, 5.01, 17.712], [3.356, 2.849, 19.759], [5.357, 6.842, 15.911], [5.21, 1.386, 22.311], [3.46, 8.049, 21.826], [1.708, 5.195, 23.836], [5.208, 5.196, 23.838], [5.272, 5.467, 17.899], [1.708, 1.386, 22.313], [8.71, 2.755, 23.786], [7.08, 6.294, 18.404], [8.087, 6.009, 15.998], [8.705, 5.195, 23.839], [6.957, 5.522, 22.024], [1.727, 6.842, 20.086], [6.962, 8.05, 21.826], [1.708, 8.004, 23.78], [6.961, 0.274, 22.023], [1.709, 10.445, 23.838], [3.279, 8.097, 19.741], [10.457, 4.05, 23.415], [1.616, 9.302, 19.944], [0.15, 9.31, 17.951], [8.771, 6.864, 20.293], [8.71, 1.387, 22.314], [10.456, 5.522, 22.025], [6.68, 2.654, 15.892], [2.757, 8.514, 15.667], [4.181, 4.553, 19.223], [10.378, 1.423, 18.004], [3.11, 6.012, 14.737], [1.565, 0.42, 16.215], [7.335, 9.792, 14.097], [0.78, 6.545, 14.489], [4.234, 1.96, 15.1], [6.714, 6.18, 14.981], [2.097, 2.491, 13.215], [1.848, 5.419, 18.162], [3.01, 2.056, 17.882], [4.275, 4.378, 16.449], [3.354, 2.879, 16.375], [9.832, 7.81, 16.005], [7.77, 1.725, 13.933]]}, "structure_after_r2SCAN": {"cell_angstrom": [10.5, 10.5, 29.0], "elements": "O O O O O O Si O O O O O Si Si O O Si O O Si O O Si Si O O O Si O Si Si O O O O O Si O O O Si O O Si Si Si O Si Si Si Si Si O O Si Si O O O O O Si O O Si O O O O O O O Hf O Hf Hf O Hf Hf Hf O Hf O O O O O O O Hf Hf O Hf Hf O O O O Hf O O O Hf O O O O Hf O O O O O Hf O O O Hf Hf Hf O Hf O O O Hf Hf O O O O O O O O O O Hf Hf O O O Hf O Sr O O O Sr O Sr O O Al Sr Sr O O Al Sr O", "tags": "11011101000011110100001111110101011001101010001011111001111110011000000121112121222212212121211121221121211211122111211112222122112212222121112211111111111111111", "positions_angstrom": [[1.382, 4.328, 12.88], [5.434, 7.943, 10.896], [5.738, 10.232, 6.272], [7.67, 6.58, 11.133], [4.903, 2.882, 12.456], [4.374, 1.378, 10.584], [6.43, 6.566, 7.501], [0.439, 6.393, 11.732], [1.25, 0.537, 7.385], [0.655, 1.933, 5.265], [3.642, 8.702, 6.711], [6.142, 5.999, 9.022], [9.019, 1.484, 13.22], [6.146, 6.469, 10.602], [10.063, 1.284, 9.028], [9.089, 8.004, 12.864], [0.728, 7.141, 7.902], [2.137, 1.604, 9.544], [9.621, 7.134, 5.355], [8.644, 1.46, 8.24], [10.139, 5.967, 7.659], [3.02, 0.403, 5.592], [5.856, 4.212, 12.428], [4.208, 0.197, 14.398], [7.12, 3.815, 11.483], [9.163, 2.29, 11.772], [9.301, -0.055, 12.68], [1.802, 9.464, 15.072], [0.461, 9.756, 5.16], [8.26, 6.626, 12.654], [0.999, 1.764, 8.422], [5.259, 5.448, 11.532], [2.16, 6.698, 7.249], [1.01, 7.451, 9.44], [6.809, 1.24, 11.254], [4.944, 6.432, 6.786], [1.363, 0.512, 5.769], [7.899, 2.485, 9.276], [0.464, 9.071, 14.222], [7.773, 0.113, 8.014], [3.428, 0.596, 9.596], [8.379, 9.39, 5.843], [10.248, 1.821, 14.186], [7.14, 9.61, 6.9], [4.124, 10.233, 6.65], [3.674, 7.267, 7.421], [5.042, 0.299, 12.973], [10.28, 2.947, 6.25], [1.24, 7.54, 11.025], [10.214, 9.147, 12.805], [3.895, 8.147, 10.422], [7.816, 2.482, 10.904], [7.043, 6.972, 13.664], [0.056, 8.493, 7.306], [9.87, 8.713, 5.853], [5.338, 1.434, 11.857], [2.729, -0.273, 13.907], [2.829, 7.417, 11.388], [6.015, 4.558, 13.979], [0.705, 8.99, 11.548], [5.024, 9.694, 15.334], [9.252, 5.818, 6.303], [8.962, 2.128, 6.788], [9.152, 5.338, 13.045], [0.323, 5.486, 13.118], [9.746, 4.379, 5.659], [3.961, 7.389, 9.016], [6.796, 8.162, 7.564], [7.65, 5.815, 6.708], [4.055, 0.388, 8.143], [0.745, 3.134, 7.565], [3.273, 9.631, 10.246], [4.98, 6.138, 22.242], [8.657, 3.044, 16.22], [4.492, 8.28, 16.864], [6.855, 2.135, 19.49], [4.979, 2.254, 23.716], [6.841, 7.4, 19.622], [3.23, 3.55, 23.346], [-0.082, 2.213, 16.275], [1.48, 2.254, 23.718], [6.731, 8.801, 23.343], [10.23, -0.229, 21.957], [6.73, 2.3, 21.761], [3.514, 6.662, 17.858], [4.982, 7.506, 23.714], [4.98, 9.946, 23.768], [8.325, 9.506, 16.136], [3.228, 2.299, 21.761], [1.482, -0.284, 18.37], [3.23, 8.8, 23.343], [8.385, 8.75, 19.397], [6.728, 3.55, 23.346], [10.227, 2.442, 19.636], [4.929, 6.641, 20.086], [1.412, 3.483, 19.926], [3.23, -0.228, 21.954], [6.404, 3.519, 17.967], [8.478, 6.136, 22.244], [10.233, 7.551, 21.757], [5.949, 8.478, 18.113], [8.534, 1.027, 20.085], [10.23, 8.798, 23.345], [-0.081, 3.532, 17.805], [3.231, 5.023, 21.956], [1.662, 3.082, 15.624], [4.984, 1.43, 20.075], [1.48, 6.136, 22.241], [1.455, 0.974, 20.019], [7.026, 0.938, 17.896], [8.481, 3.517, 19.491], [8.48, 7.505, 23.714], [8.48, 9.947, 23.773], [8.534, -0.361, 17.976], [3.273, 9.223, 18.228], [9.939, 6.165, 18.011], [10.231, 2.298, 21.764], [10.166, 7.557, 19.556], [8.506, 4.614, 17.699], [3.141, 2.397, 19.715], [5.223, 6.565, 15.878], [4.981, 0.887, 22.243], [3.231, 7.549, 21.759], [1.48, 4.696, 23.769], [4.98, 4.696, 23.77], [5.053, 5.1, 17.968], [1.48, 0.886, 22.245], [8.481, 2.255, 23.718], [6.896, 5.904, 18.326], [7.98, 5.629, 15.96], [8.476, 4.696, 23.772], [6.728, 5.022, 21.956], [1.521, 6.397, 20.021], [6.734, 7.551, 21.758], [1.48, 7.504, 23.712], [6.732, -0.226, 21.955], [1.481, 9.946, 23.771], [3.055, 7.661, 19.686], [10.229, 3.55, 23.347], [1.402, 8.858, 19.896], [-0.055, 8.898, 17.907], [8.556, 6.399, 20.217], [8.482, 0.888, 22.246], [10.228, 5.022, 21.958], [6.465, 2.316, 15.881], [2.628, 8.19, 15.579], [3.94, 4.117, 19.209], [10.17, 1.002, 17.949], [3.028, 5.698, 14.8], [1.403, 0.061, 16.167], [7.193, 9.499, 14.088], [0.701, 6.245, 14.47], [4.036, 1.658, 15.052], [6.597, 5.909, 15.002], [1.919, 2.213, 13.272], [1.666, 4.979, 18.128], [2.801, 1.674, 17.819], [4.069, 4.051, 16.454], [3.158, 2.548, 16.354], [9.698, 7.448, 15.98], [7.572, 1.462, 13.867]]}, "run_times": ["melt and quench of 2 cells with the learned potential PET-MAD, 64 runs (161 atoms): 2,512 to 5,317 s each on 4 vCPUs (AMD EPYC, Intel Xeon).", "r²SCAN relaxation, 128 runs (161 atoms): 124 to 1,238 s each on 16 vCPUs (AMD EPYC, Intel Xeon).", "HSE06 single point, 4 runs (161 atoms): 548 to 778 s each on 16 vCPUs (AMD EPYC, Intel Xeon)."]}